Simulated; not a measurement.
{"formula": "Tb12Os5C15", "space_group": "P-62m", "property": "Mössbauer parameters", "of": {"nucleus": "189Os"}, "method": {"name": "r²SCAN", "program": "our DFT code", "known_error": "These runs use our DFT code's usual PAW data, as the ground state did."}, "notes": ["The parameters are for atoms at rest. Velocities are for the γ ray of 36.2 keV. The coupling is eQVzz, for the ground level's tabulated quadrupole moment Q of +860 mb (Stone, IAEA, INDC(NDS)-0833, 2021). A site's number counts its element's sites in the structure's order.", "The hyperfine field rests on the calculated magnetic order, leaves out its orbital and dipolar parts, which can be as large, and isn't given as a value. It has hardly been tested at this nucleus, and may be several times off.", "The isomer shift is against a source of ¹⁸⁹Ir, from the density at the nucleus by a straight line that is fitted to the measured shifts of 5 sites. So few sites, none of them in an alloy, make the known error itself unsure, and three of them are complex ions, which we calculated in salts of our own choice. We haven't compared this nucleus's calculated couplings with measured ones. Any hyperfine field from the 4f moments of Tb is left out.", "Spin–orbit coupling is left out, which can move the gradients at and beside Os. In our tests it moved some heavy elements' by next to nothing, and Bi's in Bi₂Se₃ by over half.", "The gradients are those of the magnetic state, whose order, uneven filling of the orbitals or slight distortion can give a site a gradient or an asymmetry that the structure's symmetry forbids.", "The remaining notes are on the crystal's structure and ground state.", "Tb is calculated as trivalent, with its 4f electrons held in the core, so their moment and levels are left out. Its PAW file is pslibrary's, regenerated with an added f projector that was set by agreement with VASP.", "The ground state's values with spin–orbit coupling are our DFT code's without it, plus the changes that VASP finds in r²SCAN, since our DFT code can't add it with our PAW files that hold 4f electrons in the core."], "caution": "The crystal's structure or ground state is in some doubt; see the notes after the results.", "structure": {"cell": {"a": 10.713, "c": 5.101}, "sites": [["Tb", "3f", 0.2064, 0, 0], ["Tb", "3f", 0.5656, 0, 0], ["Tb", "6k", 0.1839, 0.4559, 0.5], ["Os", "2c", "1/3", "2/3", 0], ["Os", "3g", 0.8392, 0, 0.5], ["C", "3g", 0.2068, 0, 0.5], ["C", "3g", 0.5408, 0, 0.5], ["C", "3g", 0.6651, 0, 0.5], ["C", "6j", 0.1855, 0.4697, 0]], "relaxed_in": "r²SCAN", "starting_structure": "a calculated one from the Materials Project"}, "values": {"sites": {"Os1": {"isomer_shift_mm_per_s": -2.13, "quadrupole_coupling_mm_per_s": 23.73, "Vzz_1e21_V_per_m2": 33.3, "asymmetry": 0, "Vzz_axis": "along c", "contact_hyperfine_field_T": null}, "Os2": {"isomer_shift_mm_per_s": -0.87, "quadrupole_coupling_mm_per_s": 41.18, "Vzz_1e21_V_per_m2": 57.8, "asymmetry": 0.34, "Vzz_axis": "along c", "contact_hyperfine_field_T": null}}, "mean_isomer_shift_mm_per_s": -1.37}, "ground_state": {"method": "r²SCAN", "program": "our DFT code", "energy_above_hull_meV_per_atom": 0, "magnetic_order_without_4f_moments": "ferromagnetic", "kind_of_order_is_decided_in_this_method": false}, "notes_on_the_results": {"notes": ["At Os1 the calculation gives a contact hyperfine field of −11.0 T, counted as positive along the crystal's net spin moment.", "At Os2 the calculation gives a contact hyperfine field of −0.8 T, counted as positive along the crystal's net spin moment.", "By Löwdin's projections in our DFT code, Os1's d orbitals hold 6.59 electrons, and dxy + dx²−y² − (dxz + dyz)/2 − dz² is −0.49, with z along the axis of Vzz; Os2's d orbitals hold 6.76 electrons, and dxy + dx²−y² − (dxz + dyz)/2 − dz² is −0.41, with z along the axis of Vzz. These counts move charge from anions to cations, so they compare only between sites with like neighbours, and to about 0.03 electron. A positive imbalance makes Vzz more positive, but uneven p orbitals, which aren't counted, often outweigh it.", "The remaining notes are on the crystal's structure and ground state.", "The magnetic order is undecided, since a rougher run with opposed spins, which are slight within the atomic spheres, ended near or below parallel spins and wasn't followed up. DFT often gives a metal weak moments, outside its 4f shells, that the real one lacks, so this one's may not be real. In the real crystal, ordered 4f spins can induce such weak moments, and set their order."]}, "run_times": {"this_property": ["Our DFT code, r²SCAN single point with electric field gradients (32 atoms, 250 k-points, spin-polarised): 21 min on 4 vCPUs (Intel Xeon).", "Our DFT code, r²SCAN single point with electric field gradients on a coarser k-mesh as a check (32 atoms, 128 k-points, spin-polarised): 6.5 min on 4 vCPUs (Intel Xeon).", "Our DFT code, r²SCAN single point (32 atoms, 250 k-points, spin-polarised): 3.1 min on 16 vCPUs (AMD EPYC).", "Together these used 2.7 vCPU-hours."]}}